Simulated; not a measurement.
{"formula": "CuAuTe2", "space_group": "I-42d", "property": "plasma frequency and Fermi velocity", "method": {"name": "r²SCAN+rVV10", "program": "The DFT code and BoltzTraP2 26.3.1", "known_error": "In our tests on 28 metals, its plasma frequencies missed the measured ones by 13% in the median and were mostly too high, most of all in the magnets Fe and FeSn, at 1.7 and 2.6 times the measured."}, "notes": ["BoltzTraP2 interpolated the bands from 1590 irreducible k-points. The sums over the Fermi surface are at 300 K, without spin–orbit coupling. The plasma frequency is Drude's, unscreened. All electrons are taken to have one mean free path λ, which isn't calculated. Correlations that make electrons heavier are left out."], "structure": {"cell": {"a": 6.066, "c": 11.616}, "sites": [["Cu", "4a", 0, 0, 0], ["Au", "4b", 0, 0, 0.5], ["Te", "8d", 0.226, 0.25, 0.125]], "relaxed_in": "r²SCAN+rVV10", "starting_structure": "a calculated one from the Alexandria database"}, "values": {"plasma_frequency_eV": 4.64, "rms_fermi_velocity_1e5_m_per_s": 5.69, "resistivity_times_mean_free_path_1e-16_ohm_m2": 14.5, "lowest_plasma_frequency_eV": 4.52, "highest_plasma_frequency_eV": 4.86, "resistivity_times_mean_free_path_along_best_axis_1e-16_ohm_m2": 13.9, "resistivity_times_mean_free_path_along_worst_axis_1e-16_ohm_m2": 14.8}, "ground_state": {"method": "r²SCAN+rVV10", "program": "dft", "energy_above_hull_meV_per_atom": 96, "magnetic_order": "none"}, "notes_on_the_results": {"notes": ["The plasma frequency is 4.52 eV in the ab plane and 4.86 along c, with a root mean square of 4.64. On their own k-mesh, these sums have 0.68 states per eV and atom at the Fermi level.", "The resistivity times λ is 14.8 × 10⁻¹⁶ Ω m² in the ab plane and 13.9 along c, with a harmonic mean of 14.5."]}, "run_times": {"this_property": ["r²SCAN+rVV10 single point with band energies (8 atoms, 200 k-points, bands at 46 k-points): 29 s on 4 vCPUs (Intel Xeon).", "r²SCAN+rVV10 single point with band energies, 9 runs (8 atoms, 200 k-points): from 12 s (bands at 100 k-points) to 85 s (bands at 795 k-points) on 16 vCPUs, summing to 5.7 min.", "BoltzTraP2, band interpolation and Boltzmann transport, 5 runs (8 atoms, 6 bands): from 6 s (46 irreducible k-points) to 20 s (1,590 irreducible k-points) on 4 vCPUs (AMD EPYC), summing to 54 s.", "Together these used 96 vCPU-minutes."]}}